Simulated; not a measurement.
{"property": "core-level binding energies and their shifts (XPS)", "surface": "bare W(110)", "species": "What this step leaves on the surface.", "step": "Ligand's decomposition on a metal, on bare W(110): first Cp is adsorbed alone; and in this step it breaks at its C–H bond", "equation": "C₅H₅* → C₅H₄* + H*", "notation": "A star marks what is bound to the surface.", "molecules": ["CpH, cyclopentadiene"], "structure_from": "r²SCAN+rVV10 in our DFT code relaxed it, after a search with a learned potential. In that functional the step's energy is -0.39 eV, where a negative one is downhill. That doesn't show that the step occurs, and the product may have lower forms.", "series": ["Core levels after a step on several surfaces: first Cp is adsorbed alone; and in this step it breaks at its C–H bond, changing the surface", "Core levels after a step on bare W(110): first L is adsorbed alone; and in this step it breaks at its C–H bond, changing the ligand L"], "slab": "The slab was cut from the bulk crystal, with 4 atomic layers. The lowest 2 are held at the bulk's places. Here its cell has 64 W, 5 C and 5 H in all, on 1.13 nm², which makes 0.88 of the added species per nm².", "definition": "A binding energy is the energy that takes one electron out of that atom's core shell, with the other electrons relaxed and the nuclei held, as in the main line of an X-ray photoelectron spectrum (XPS). It counts from the Fermi level. For a shift from a gas, the clean face's work function is added. A shift is this line less the other, so that a positive one is a higher binding energy. Its initial-state part is the change in the depth of the shell's Kohn–Sham level without a hole, and its final-state part is the rest, which is negative where the hole is better screened. Satellites, multiplets and vibrations are left out.", "method": "Plane-wave PAW DFT in VASP 6.6.1, in r²SCAN, RPBE and PBEsol, all on that one structure, with a cutoff of 450 eV, real-space projectors, Gaussian smearing of 0.15 eV, a Γ-centred 3×3 mesh, and the Coulomb kernel cut off across the vacuum. The PAW files are W_sv_GW, C and H. Each energy is the difference of two self-consistent total energies, with and without the hole (ΔSCF). The hole is spherical and has no spin, and the rest of the core is frozen. The runs have no spin. The electron goes to the Fermi level. Our own classical correction, for a charge and its mirror image with the calculated dipole, takes out the repulsion of the hole's periodic images. Charges are Bader's, from critic2, and count the hole's own. They're only a rough guide to a shift, since a hole makes its atom's basin swell, and the border between two atoms of one element moves easily. So a species' gain of Bader electrons overstates what the hole draws from the slab, most of all where its atom is bonded to the surface. A bond here is a distance within about 0.4 Å of the sum of two covalent radii.", "scale": "The calculation gives only differences, so each functional is made to match one measured line of each element, which no shift depends on: C 1s at 290.84 eV in CH4 gas (as given by Wang and Chong, 2025); W 4f7/2 at 31.4 eV from the Fermi level in tungsten (as given by the X-Ray Data Booklet).", "known_errors": "Our lab check was on faces of metals, clean and with atoms or small molecules. r²SCAN missed 19 measured shifts of the substrate's own top atoms by 0.07 eV on average, or 20% of their mean size (RPBE by 0.06 eV and PBEsol by 0.06 eV), and by 0.1 at most, and had the right sign in 15 of the 15 of 0.2 eV or more. It missed 34 binding energies by 0.20 eV on average, or 0.05% (RPBE by 0.26 eV and PBEsol by 0.27 eV), and by 0.7 at most. In a change of those from one species or surface to another it missed by 0.29 eV, or 23% of the changes' mean size. That met our own marks. It had no case like this one, with such a species on this sort of substrate, so these values' errors may be larger. On the molecules by which we chose the PAW files, r²SCAN's shifts differed on average from those of all-electron PySCF, whose whole core relaxes, by 0.05 eV for C (1%; 10 molecules; 0.03 eV in the final-state part alone) and 0.07 eV for W (1%; 4 molecules; 0.03 eV in the final-state part alone). In tests on Al, Cu or Ru, a line moved by 0.02 eV on average and 0.07 at most with the holes twice as far apart, at the same coverage (6 holes, in PBEsol); by 0.01 eV on average and 0.02 at most with a finer k-mesh (6 holes, in PBEsol); by 0.04 eV on average and 0.14 at most with a cutoff of 600 eV and exact projectors (6 holes, in r²SCAN). At the top of a tall species the holes' distance moved one by 0.11 eV. No thicker slab of a metal was tested. No shift of a surface species from a free molecule was checked against measurements, and such a one also has the error of the face's vacuum level. The lines are for this coverage, and include the field of the species in the other cells. In three PBEsol tests outside metals, a quarter of the coverage moved a line by 0.14 to 0.37 eV, or 14 to 27% of the species' change to the vacuum level. A line also depends on its structure: bonds 0.02 Å shorter moved one molecule's Hf 4f by 0.22 eV.", "substrate": {"about": "Its own lines are of a hole in a supercell of 64 atoms of the bulk crystal, at the slab's calculated lattice. The scales' crystals have lattices of their own, so even a pure metal's line can differ a little from the one that sets its scale.", "binding_energy_eV": {"W 4f7/2": {"r²SCAN": 31.39, "RPBE": 31.39, "PBEsol": 31.39}}, "clean_face's_work_function_eV": {"r²SCAN": 4.92, "RPBE": 4.68, "PBEsol": 4.92}, "work_function_with_the_species_in_r²SCAN_eV": 4.34}, "lines": [{"line": "C 1s", "atom": "C1", "which_is": "C in C5H4, bonded to 2 C, and to 2 W of the surface", "atoms_like_it_with_itself": 1, "bond_lengths_ang": {"C": [1.44, 1.45], "surface W": [2.17, 2.37]}, "height_over_the_clean_face's_outermost_heavy_atom_ang": 1.8, "binding_energy_eV": {"r²SCAN": 284.03, "RPBE": 284.06, "PBEsol": 284.23}, "shifts": [{"from": "free CpH's C bonded to H and 2 C (the mean of 2 such atoms, at 290.32 eV in r²SCAN)", "eV": {"r²SCAN": -1.37, "RPBE": -1.51, "PBEsol": -1.27}, "initial-state_part_in_r²SCAN_eV": 2.07, "final-state_part_in_r²SCAN_eV": -3.44}], "in_r²SCAN": {"bader_charge_without_and_with_the_hole_e": [-0.34, -1.18], "species'_gain_of_bader_electrons_with_the_hole": 0.86, "correction_for_the_hole's_images_already_included_eV": 0.0}}, {"line": "C 1s", "atom": "C2", "which_is": "C in C5H4, bonded to H and 2 C, and to 2 W of the surface", "atoms_like_it_with_itself": 2, "bond_lengths_ang": {"H": [1.12], "C": [1.44, 1.45], "surface W": [2.3, 2.44]}, "height_over_the_clean_face's_outermost_heavy_atom_ang": 2.0, "binding_energy_eV": {"r²SCAN": 284.81, "RPBE": 284.82, "PBEsol": 284.92}, "shifts": [{"from": "free CpH's C bonded to H and 2 C (the mean of 2 such atoms, at 290.32 eV in r²SCAN)", "eV": {"r²SCAN": -0.59, "RPBE": -0.75, "PBEsol": -0.57}, "initial-state_part_in_r²SCAN_eV": 2.56, "final-state_part_in_r²SCAN_eV": -3.15}], "in_r²SCAN": {"bader_charge_without_and_with_the_hole_e": [-0.34, -1.3], "species'_gain_of_bader_electrons_with_the_hole": 0.77, "correction_for_the_hole's_images_already_included_eV": 0.0}}, {"line": "C 1s", "atom": "C3", "which_is": "C in C5H4, bonded to H and 2 C, and to W of the surface", "atoms_like_it_with_itself": 2, "bond_lengths_ang": {"H": [1.08], "C": [1.42, 1.44], "surface W": [2.32]}, "height_over_the_clean_face's_outermost_heavy_atom_ang": 2.5, "binding_energy_eV": {"r²SCAN": 284.73, "RPBE": 284.72, "PBEsol": 284.81}, "shifts": [{"from": "free CpH's C bonded to H and 2 C (the mean of 2 such atoms, at 290.32 eV in r²SCAN)", "eV": {"r²SCAN": -0.67, "RPBE": -0.85, "PBEsol": -0.68}, "initial-state_part_in_r²SCAN_eV": 2.4, "final-state_part_in_r²SCAN_eV": -3.07}], "in_r²SCAN": {"bader_charge_without_and_with_the_hole_e": [-0.17, -1.28], "species'_gain_of_bader_electrons_with_the_hole": 0.77, "correction_for_the_hole's_images_already_included_eV": -0.01}}, {"line": "W 4f7/2", "atom": "W4", "which_is": "surface W bonded to 10 W, and to 5 C of the species", "atoms_like_it_with_itself": 1, "bond_lengths_ang": {"W": "2.78 to 3.32", "species C": [2.3, 2.32, 2.34, 2.35, 2.37]}, "height_over_the_clean_face's_outermost_heavy_atom_ang": 0.3, "binding_energy_eV": {"r²SCAN": 31.71, "RPBE": 31.71, "PBEsol": 31.71}, "shifts": [{"from": "the substrate's own line", "eV": {"r²SCAN": 0.32, "RPBE": 0.32, "PBEsol": 0.32}, "initial-state_part_in_r²SCAN_eV": 0.38, "final-state_part_in_r²SCAN_eV": -0.06}], "in_r²SCAN": {"bader_charge_without_and_with_the_hole_e": [0.44, -0.1], "correction_for_the_hole's_images_already_included_eV": 0.0}}, {"line": "W 4f7/2", "atom": "W5", "which_is": "surface W bonded to H and 10 W", "atoms_like_it_with_itself": 2, "bond_lengths_ang": {"H": [1.9], "W": "2.67 to 3.19"}, "height_over_the_clean_face's_outermost_heavy_atom_ang": 0.0, "binding_energy_eV": {"r²SCAN": 31.19, "RPBE": 31.2, "PBEsol": 31.2}, "shifts": [{"from": "the substrate's own line", "eV": {"r²SCAN": -0.2, "RPBE": -0.19, "PBEsol": -0.19}, "initial-state_part_in_r²SCAN_eV": -0.05, "final-state_part_in_r²SCAN_eV": -0.15}], "in_r²SCAN": {"bader_charge_without_and_with_the_hole_e": [0.12, -0.47], "range_of_the_like_atoms'_initial-state_shifts_from_this_one_eV": [0.0, 0.1], "correction_for_the_hole's_images_already_included_eV": 0.0}}, {"line": "W 4f7/2", "atom": "W6", "which_is": "surface W bonded to H and 10 W, and to C of the species", "atoms_like_it_with_itself": 3, "bond_lengths_ang": {"H": [2.21], "W": "2.64 to 3.19", "species C": [2.47]}, "height_over_the_clean_face's_outermost_heavy_atom_ang": 0.0, "binding_energy_eV": {"r²SCAN": 31.16, "RPBE": 31.17, "PBEsol": 31.18}, "shifts": [{"from": "the substrate's own line", "eV": {"r²SCAN": -0.23, "RPBE": -0.22, "PBEsol": -0.21}, "initial-state_part_in_r²SCAN_eV": -0.03, "final-state_part_in_r²SCAN_eV": -0.2}], "in_r²SCAN": {"bader_charge_without_and_with_the_hole_e": [0.1, -0.47], "range_of_the_like_atoms'_initial-state_shifts_from_this_one_eV": [-0.07, 0.12], "correction_for_the_hole's_images_already_included_eV": 0.0}}], "agreement_of_the_functionals": {"shifts_whose_sign_they_agree_on": 6, "shifts_whose_sign_they_disagree_on": 0, "their_mean_span": "0.11 eV, or 19% of the shifts' mean size"}, "clean_face's_top_atoms'_binding_energies_in_r²SCAN_eV": ["W bonded to 10 W, 0.0 Å deep: 31.16", "W bonded to 14 W, 2.2 Å deep: 31.40"], "structure": {"about": "In Å, with z along the outward normal. The atoms with lines are numbered, and the rest of the species and the slab's nearest atoms follow.", "cell_ang": [[10.951, 0.0, 0.0], [-3.65, 10.325, 0.0], [0.0, 0.0, 20.0]], "atoms": ["C1 0.00 0.00 0.00", "C2 1.42 -0.04 0.26", "C3 1.89 1.24 0.74", "W4 1.15 1.48 -1.45", "W5 -3.41 6.62 -1.77", "W6 -1.65 1.53 -1.78", "C -0.37 1.35 0.33", "C 0.76 2.11 0.77", "H 2.02 -0.97 0.35", "H -1.41 1.73 0.41", "H 0.74 3.12 1.16", "H 2.88 1.45 1.11", "H -4.70 7.47 -0.66", "W 2.15 -1.16 -1.79", "W -0.73 -1.14 -1.70", "W -0.67 2.73 -3.92", "W -2.52 7.91 -3.93", "W -2.51 4.06 -1.79", "W -4.34 5.33 -3.93", "W -4.33 1.46 -1.77", "W -2.51 0.16 -3.93", "W -0.69 6.62 -1.77", "W -6.18 6.62 -1.76", "W 3.91 1.48 -1.79", "W 0.23 4.09 -1.79", "W 2.05 2.74 -3.92", "W 0.22 0.16 -3.91", "W -3.42 2.75 -3.95", "W -1.60 5.33 -3.95", "W -5.27 7.88 -3.96", "W 2.97 4.05 -1.79", "W -5.24 4.04 -1.77", "W -3.43 -1.11 -1.78", "W 2.94 0.18 -3.92", "W 4.80 -1.11 -1.78"]}, "run_times": ["the ground state of a slab in VASP, in PBEsol and then RPBE and then r²SCAN (74 atoms): 3,965 s on 16 vCPUs (Intel Xeon).", "a core hole of a slab in VASP, in PBEsol and then RPBE and then r²SCAN, 6 runs (74 atoms): 4,736 to 8,250 s each on 16 vCPUs (AMD EPYC, Intel Xeon)."]}